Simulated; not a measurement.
{"formula": "Pd2ZrGa", "space_group": "Fm-3m", "property": "relaxed structure and ground state", "method": {"name": "PBE+D3", "program": "dft", "in_general": "The crystal is relaxed with density functional theory in a plane-wave PAW code, using PBE+D3, with spin. That is PBE, a GGA functional, with the D3(BJ) correction for dispersion forces. DFT starts from a learned potential's guess (PET-MAD or PET-OMat) where that lies near the starting structure, and from the starting structure too where the guess goes far. A few collinear magnetic orders are tried wherever a moment survives, and the relaxation keeps the starting symmetry unless such an order lowers it. All this is at 0 K, for perfectly ordered crystals, without zero-point energy, spin–orbit coupling or a Hubbard U."}, "structure": {"cell": {"a": 6.379}, "sites": [["Pd", "8c", 0.25, 0.25, 0.25], ["Zr", "4a", 0, 0, 0], ["Ga", "4b", 0.5, 0.5, 0.5]], "relaxed_in": "PBE+D3", "starting_structure": "a calculated one from the Materials Cloud three-dimensional crystals database, as copied in the data set Massive Atomic Diversity", "before_relaxation": {"space_group": "Fm-3m", "cell": {"a": 6.366}, "sites": [["Pd", "8c", 0.25, 0.25, 0.25], ["Zr", "4a", 0, 0, 0], ["Ga", "4b", 0.5, 0.5, 0.5]]}}, "values": {"volume_Å3_per_atom": 16.23, "density_g_per_cm3": 9.56, "formation_energy_eV_per_atom": -0.75, "band_gap_eV": 0.0, "magnetic_order": "none"}, "notes_on_the_results": {"notes": ["Relaxed Pd₂ZrGa: space group Fm-3m, 4 atoms in the primitive cell, 16.23 Å³ per atom, 9.56 g/cm³", "Neighbours: Pd has 4 Zr at 2.76 Å, 4 Ga at 2.76 Å and 6 Pd at 3.19 Å. Zr has 8 Pd at 2.76 Å and 6 Ga at 3.19 Å. Ga has 8 Pd at 2.76 Å and 6 Zr at 3.19 Å.", "Formation energy: −0.750 eV per atom, from fcc Pd (space group Fm-3m), hcp Zr (space group P6_3/mmc) and α-Ga (space group Cmce).", "Magnetism: no moments. No lower state came from starting with parallel or opposed spins.", "Band gap (PBE+D3): none, so it is a metal. The density of states at the Fermi level, averaged over about 0.1 eV, is 0.69 per eV per atom."]}, "run_times": {"this_calculation": ["PBE+D3 single point, 7 runs: from 3 s (4 atoms, 5×5×5 k-mesh, spin-polarised) to 5 s (8 atoms, 256 k-points, spin-polarised, light settings) on 4 vCPUs (AMD EPYC), summing to 25 s.", "PBE+D3 relaxation, 2 runs (4 atoms): 4 s (8×8×8 k-mesh, 5 steps) and 6 s (15×15×15 k-mesh, 4 steps) on 4 vCPUs (AMD EPYC).", "PBE+D3 single point with band energies (4 atoms, 9×9×9 k-mesh, bands at 132 k-points): 4 s on 4 vCPUs (AMD EPYC).", "s-dftd3, D3 dispersion energies at several volumes (4 atoms): 1 s on 4 vCPUs (Intel Xeon).", "Together these used 2.7 vCPU-minutes."]}}